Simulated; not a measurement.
{"formula": "Mg15ZnO16", "space_group": "P4/mmm", "property": "electronic permittivity and Born charges", "method": {"name": "HSE06 perturbation theory, with the ions held, on the structure from r²SCAN", "program": "dft", "known_error": "In our tests of HSE06 on 19 crystals without moments, the electronic permittivity was typically 2% from the measured one, and at worst 35% too low."}, "notes": ["Those differ slightly, which adds to the error of any difference between the runs, and can by itself fail a check.", "The indices and the reflectance, at normal incidence, hold well below the gap and above the vibrations, and the polarisability is by Clausius and Mossotti's relation.", "Tensors have x along a and y in the plane of a and b, and a Born tensor is that of the atom at its site's listed position, with a row for each direction of the field. An element's sites are numbered in the structure's order.", "The structure's stability wasn't tested in HSE06.", "The remaining notes are on the crystal's structure and ground state.", "The gap in r²SCAN is typically 20 to 30% too narrow, by our tests."], "caution": "Some of these results are doubtful; see the notes after them.", "structure": {"cell": {"a": 5.952, "c": 8.418}, "sites": [["Mg", "1a", 0, 0, 0], ["Mg", "1b", 0, 0, 0.5], ["Mg", "1c", 0.5, 0.5, 0], ["Mg", "2e", 0, 0.5, 0.5], ["Mg", "2f", 0, 0.5, 0], ["Mg", "8r", 0.25, 0.25, 0.2501], ["Zn", "1d", 0.5, 0.5, 0.5], ["O", "2g", 0, 0, 0.2497], ["O", "2h", 0.5, 0.5, 0.2471], ["O", "4i", 0, 0.5, 0.2504], ["O", "4j", 0.2499, 0.2499, 0], ["O", "4k", 0.2473, 0.2473, 0.5]], "relaxed_in": "r²SCAN", "starting_structure": "a guess, made by putting other elements into another crystal's structure, and relaxing or resizing it with learned potentials"}, "values": {"electronic_permittivity": 3.05, "refractive_index": 1.75, "principal_refractive_indices": [1.745, 1.745, 1.745], "birefringence": 0.0, "reflectance_below_the_gap": 0.074, "electronic_polarisability_Å3_per_formula_unit": 28.9, "electronic_permittivity_tensor": [[3.05, 0, 0], [0, 3.05, 0], [0, 0, 3.05]], "born_charges_e": [{"site": "Mg1", "mean": 1.99, "tensor": [[1.99, 0, 0], [0, 1.99, 0], [0, 0, 2.0]]}, {"site": "Mg2", "mean": 2.06, "tensor": [[2.11, 0, 0], [0, 2.11, 0], [0, 0, 1.97]]}, {"site": "Mg3", "mean": 2.03, "tensor": [[1.99, 0, 0], [0, 1.99, 0], [0, 0, 2.12]]}, {"site": "Mg4", "mean": 1.99, "tensor": [[2.11, 0, 0], [0, 1.9, 0], [0, 0, 1.97]]}, {"site": "Mg5", "mean": 2.0, "tensor": [[2.0, 0, 0], [0, 2.0, 0], [0, 0, 2.02]]}, {"site": "Mg6", "mean": 2.0, "tensor": [[2.0, 0, 0.04], [0, 2.0, 0.04], [0.04, 0.04, 2.0]]}, {"site": "Zn", "mean": 2.2, "tensor": [[2.2, 0, 0], [0, 2.2, 0], [0, 0, 2.19]]}, {"site": "O1", "mean": -2.02, "tensor": [[-2.02, 0, 0], [0, -2.02, 0], [0, 0, -2.0]]}, {"site": "O2", "mean": -2.03, "tensor": [[-1.94, 0, 0], [0, -1.94, 0], [0, 0, -2.21]]}, {"site": "O3", "mean": -1.99, "tensor": [[-2.01, 0, 0], [0, -1.97, 0], [0, 0, -1.99]]}, {"site": "O4", "mean": -2.01, "tensor": [[-1.99, 0, 0], [0, -1.99, 0], [0, 0, -2.04]]}, {"site": "O5", "mean": -2.04, "tensor": [[-2.1, -0.12, 0], [-0.12, -2.1, 0], [0, 0, -1.93]]}]}, "ground_state": {"method": "r²SCAN", "program": "dft", "energy_above_hull_meV_per_atom": 6, "magnetic_order": "none"}, "notes_on_the_results": {"notes": ["The field's k-mesh was a little too coarse. So HSE06's response is corrected by two thirds of the change that r²SCAN shows from that mesh to a converged one, since HSE06's electronic permittivity changed by about that share in our tests. Uncorrected, the mean electronic permittivity is 3.03."]}, "run_times": {"this_property": ["HSE06 single point (32 atoms, 8 k-points): 13 s on 16 vCPUs (AMD EPYC).", "HSE06 DFPT permittivity and Born charges with their ground state (32 atoms, 8 k-points): 5.0 min on 16 vCPUs (AMD EPYC).", "r²SCAN DFPT permittivity and Born charges with their ground state (32 atoms, 8 k-points): 1.8 min on 4 vCPUs (AMD EPYC).", "r²SCAN DFPT permittivity and Born charges with their ground state (32 atoms, 36 k-points, further k-points of its own for the field's response): 14 s on 16 vCPUs (AMD EPYC).", "Together these used 95 vCPU-minutes."]}}